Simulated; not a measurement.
{"formula": "LiP", "space_group": "P2_1/c", "property": "Seebeck coefficient against doping and temperature", "of": {"carriers": "electrons"}, "method": {"name": "Boltzmann equation at a constant relaxation time, on HSE06's bands with spin–orbit coupling, as our own script fitted them to its levels and r²SCAN's", "program": "The DFT code and BoltzTraP2 26.3.1", "known_error": "In our only tests with gaps over 1 eV in r²SCAN, on three oxides and TiCoSb, whose gaps reach 2.2 eV, it fell short of all 14 measured coefficients, typically by a third. Our checks add no k-points between the lines that a note describes, so a value can occasionally be off by several times what they show, above all where many bands cross near an edge, as in a supercell."}, "notes": ["Each mass is that of one parabolic band with as many electrons and the same conductivity or Seebeck coefficient.", "The values without an axis are for grains of all orientations side by side. In so low a symmetry the axes are the conductivity's principal ones, which are found anew at each doping and temperature.", "While one sign of carrier conducts, the coefficient depends on how the relaxation time changes with energy, and not on its length. The second set of values has scattering in proportion to the density of states, which in doped crystals missed measurements by more, nearly always falling short, and sometimes had the wrong sign.", "Doping only moves the Fermi level in the static crystal's bands, which is crude at 10²¹ per cm³. Phonon drag and polarons are left out, and whether the crystal can be so doped or so heated isn't calculated.", "The remaining notes are on the crystal's structure and ground state.", "The gap in r²SCAN is typically 20 to 30% too narrow, by our tests."], "structure": {"cell": {"a": 5.602, "b": 4.948, "c": 10.236, "beta": 117.98}, "sites": [["Li", "4e", 0.2159, 0.1132, 0.329], ["Li", "4e", 0.2266, 0.6587, 0.5308], ["P", "4e", 0.3059, 0.157, 0.6127], ["P", "4e", 0.3167, 0.6057, 0.2923]], "relaxed_in": "r²SCAN", "starting_structure": "a measured one from the Crystallography Open Database"}, "values": {"net_doping_per_cm3": [1e+18, 1e+19, 1e+20, 1e+21], "seebeck_coefficient_microvolt_per_K": {"300 K": [-430, -238, -93, -53], "600 K": [-550, -354, -186, -94], "900 K": [-640, -444, -261, -128]}, "seebeck_coefficient_with_scattering_by_density_of_states_microvolt_per_K": {"300 K": [-375, -185, -37, -1], "600 K": [-464, -268, -90, -10], "900 K": [-530, -332, -146, -31]}, "seebeck_coefficient_by_axis_microvolt_per_K": {"best conducting": {"300 K": [-439, -247, -98, -53], "600 K": [-560, -364, -194, -94], "900 K": [-648, -451, -267, -128]}, "second": {"300 K": [-418, -226, -75, -55], "600 K": [-520, -325, -153, -98], "900 K": [-608, -411, -232, -129]}, "third": {"300 K": [-442, -252, -121, -49], "600 K": [-593, -398, -229, -91], "900 K": [-677, -481, -292, -127]}}, "conductivity_over_relaxation_time_1e18_per_ohm_m_s": {"300 K": [0.053, 0.52, 4.5, 28], "600 K": [0.044, 0.44, 3.9, 26], "900 K": [0.036, 0.35, 3.3, 25]}, "conductivity_over_relaxation_time_by_axis_1e18_per_ohm_m_s": {"best conducting": {"300 K": [0.074, 0.74, 7.0, 47], "600 K": [0.067, 0.66, 6.2, 44], "900 K": [0.056, 0.56, 5.3, 41]}, "second": {"300 K": [0.068, 0.66, 5.0, 21], "600 K": [0.049, 0.47, 3.8, 20], "900 K": [0.034, 0.33, 2.9, 19]}, "third": {"300 K": [0.016, 0.16, 1.7, 15], "600 K": [0.017, 0.17, 1.8, 15], "900 K": [0.017, 0.17, 1.7, 14]}}, "undoped_seebeck_coefficient_microvolt_per_K": {"900 K": 130}, "undoped_seebeck_coefficient_with_scattering_by_density_of_states_microvolt_per_K": {"900 K": -280}, "undoped_seebeck_coefficient_by_axis_microvolt_per_K": {"best conducting": {"900 K": -48}, "second": {"900 K": 584}, "third": {"900 K": -504}}, "undoped_conductivity_over_relaxation_time_1e18_per_ohm_m_s": {"900 K": 0.00091}, "undoped_conductivity_over_relaxation_time_by_axis_1e18_per_ohm_m_s": {"best conducting": {"900 K": 0.0012}, "second": {"900 K": 0.0011}, "third": {"900 K": 0.00043}}, "undoped_carriers_of_each_sign_per_cm3": {"900 K": 1.1e+16}, "fermi_level_above_the_conduction_band_bottom_eV": {"300 K": [-0.06, 0.0, 0.11, 0.31], "600 K": [-0.19, -0.07, 0.07, 0.29], "900 K": [-0.36, -0.18, 0.01, 0.26]}, "conductivity_mass_in_electron_masses": {"300 K": [0.53, 0.54, 0.62, 1.0], "600 K": [0.64, 0.65, 0.72, 1.1], "900 K": [0.79, 0.8, 0.85, 1.1]}, "seebeck_mass_in_electron_masses": {"300 K": [0.61, 0.62, 0.71, 1.8], "600 K": [0.77, 0.78, 0.91, 1.7], "900 K": [1.0, 1.1, 1.1, 1.6]}, "highest_power_factor_over_relaxation_time_1e10_W_per_m_K2_s": {"300 K": 7.8, "600 K": 24, "900 K": 41}, "doping_at_that_power_factor_per_cm3": {"300 K": 1e+21, "600 K": 1e+21, "900 K": 1e+21}, "seebeck_coefficient_at_that_power_factor_microvolt_per_K": {"300 K": -53, "600 K": -94, "900 K": -128}, "with_a_coefficient_of_at_least_100_microvolt_per_K": {"highest_power_factor_over_relaxation_time_1e10_W_per_m_K2_s": {"300 K": 3.9, "600 K": 23}, "doping_at_that_power_factor_per_cm3": {"300 K": 8e+19, "600 K": 8e+20}, "seebeck_coefficient_at_that_power_factor_microvolt_per_K": {"300 K": -101, "600 K": -101}}, "gap_of_these_bands_eV": 1.49}, "ground_state": {"method": "r²SCAN", "program": "dft", "energy_above_hull_meV_per_atom": 0, "magnetic_order": "none"}, "notes_on_the_results": {"notes": ["The bands are r²SCAN's, corrected by a fit to HSE06's own levels at 57 k-points. Near the edges the fit misses a point that is left out of it by about 4 meV, on average.", "The bands have a gap of 1.49 eV, against a gap of 1.10 eV in r²SCAN with spin–orbit coupling.", "Within 0.3 eV of their bottom, the conduction bands have minima at Γ (one valley), at the zone-boundary point k = (0.5, 0, 0) (one valley, 0.14 eV higher) and at a point near k = (0.07, 0, 0.12) (2 valleys, 0.25 eV higher). Here k is in the reciprocal axes of the conventional cell. Valleys with a barrier of under 15 meV between them count as one. Where two bands cross, the interpolation can make the crossing look like a valley.", "The sums count the calculated bands' states within 1.2 eV of the band edges, with BoltzTraP2's limit on the Fermi function's argument (fd._FD_XMAX) set to 60. For the second set, our script finds the mean squared velocity at each energy in bins of 0.005 meV, on up to eight randomly shifted k-meshes.", "BoltzTraP2 interpolated the bands from 1,522 k-points that symmetry leaves distinct, and misses further points near the edges by about 2 meV. The crystal's lattice planes lie up to 9.0 Å apart, so each k-point near a band edge was put on a line of 12 across the zone, at right angles to those planes. As a check, the sums were repeated with lines of half as many, and with a Fourier series that is smoother from one line to the next, each time with other random shifts. That changes the given tables of Seebeck coefficients and conductivities by 4% or less, with a coefficient's size taken as at least 86 μV/K and at most 500.", "The undoped values hang on the gap, and the coefficient above all on the assumption that electrons and holes have the same relaxation time. At 900 K the two sets disagree even in its sign, so the bands alone don't settle it. At 900 K they hold only for a perfect crystal, since a real one's defects can outnumber so few carriers. At 300 and 600 K so few carriers cross the gap that they aren't given.", "The highest power factor is sought among the dopings of 10¹⁷ to 10²¹ per cm³ that give the coefficient the carriers' own sign, and leave the Fermi level within 0.5 eV of the gap. At 300, 600 and 900 K it is still rising at one of those limits. At 300 and 600 K its coefficient is under 100 μV/K in size, so the carriers' own conduction of heat would leave a poor thermoelectric."]}, "run_times": {"this_property": ["r²SCAN+SOC single point with band energies, 9 runs (16 atoms, 36 k-points): from 7 s (bands at 11 k-points) to 25 s (bands at 114 k-points) on 16 vCPUs (AMD EPYC), summing to 2.1 min.", "Gaussian-process model of a hybrid's correction to the bands, 3 runs: 2 s each on 4 vCPUs (AMD EPYC), summing to 6 s.", "HSE06+SOC single point with band energies, 2 runs (16 atoms, 24 k-points, light settings): 76 s (bands at 20 k-points) and 96 s (bands at 26 k-points) on 16 vCPUs (AMD EPYC).", "r²SCAN+SOC single point with band energies, 6 runs (16 atoms, 36 k-points): from 43 s to 2.8 min (both of those: bands at 170 k-points) on 16 vCPUs (Intel Xeon), summing to 7.8 min.", "BoltzTraP2, band interpolation and Boltzmann transport, 3 runs (16 atoms, 10 bands): from 41 s to 90 s (both of those: 1,522 irreducible k-points) on 4 vCPUs (AMD EPYC), summing to 3.5 min.", "BoltzTraP2, band interpolation and search for valleys (16 atoms, 10 bands, 507 irreducible k-points): 22 s on 4 vCPUs (AMD EPYC).", "Together these used 3.7 vCPU-hours."]}}